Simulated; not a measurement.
{"formula": "Li2Ta4O11", "space_group": "R-3c", "property": "band gap under pressure", "method": {"name": "r²SCAN, from cells of slightly less and more volume with the shape and atoms relaxed, at 0 K", "program": "dft", "known_error": "In our tests of r²SCAN on nine mostly stiff crystals without moments, the gap's dE/d ln V was on average 1.0 eV from the measured one and its dE/dP 7 meV per GPa, though a soft crystal's error per GPa can be many times that."}, "notes": ["The slopes leave out spin–orbit coupling, which can change them.", "The remaining notes are on the crystal's structure and ground state.", "In a wide-gap oxide of Ti, V, Nb, Ta, Mo or W, the gap in r²SCAN is typically 0 to 15% below the measured edge of absorption, by our tests.", "With spin–orbit coupling a gap in r²SCAN is usually too narrow, so it needn't be nearer the real one than the gap without."], "values": {"gap_slope_with_pressure_meV_per_GPa": 16.7, "gap_slope_with_log_volume_eV": -2.84, "least_direct_gap_slope_with_log_volume_eV": -2.93, "hydrostatic_bulk_modulus_GPa": 170}, "structure": {"cell": {"a": 6.219, "c": 36.579}, "sites": [["Li", "12c", 0, 0, 0.1476], ["Ta", "6b", 0, 0, 0], ["Ta", "18e", 0.3586, 0, 0.25], ["O", "12c", 0, 0, 0.0933], ["O", "18e", 0.756, 0, 0.25], ["O", "36f", 0.0575, 0.2872, 0.531]], "relaxed_in": "r²SCAN", "starting_structure": "a calculated one from the Materials Project"}, "ground_state": {"method": "r²SCAN", "program": "dft", "energy_above_hull_meV_per_atom": 31, "band_gap_eV": 3.97, "band_gap_with_spin_orbit_eV": 3.85, "magnetic_order": "none"}, "notes_on_the_results": {"notes": ["With 2% less and more volume (steps of 0.02 in ln V), and the shape and atoms relaxed, the pressure changes by +3.50 and −3.28 GPa, which is a bulk modulus of 170 GPa. Each 1% of volume changes a by 0.32% and c by 0.37%.", "The r²SCAN gap changes by +56 meV when squeezed and by −58 meV when stretched, so dE/d ln V is −2.84 eV and dE/dP is 16.7 meV per GPa.", "The least direct gap changes by +58 meV when squeezed and by −59 meV when stretched, so its dE/d ln V is −2.93 eV and its dE/dP is 17.3 meV per GPa."]}, "run_times": {"this_property": ["r²SCAN relaxation in a fixed cell, 7 runs (34 atoms, 100 k-points): from 9 s (1 step) to 19 s (4 steps) on 16 vCPUs (AMD EPYC), summing to 1.7 min.", "r²SCAN single point with band energies, 3 runs (34 atoms, 32 k-points): from 9 s to 13 s (both of those: bands at 16 k-points) on 16 vCPUs, summing to 31 s.", "Together these used 36 vCPU-minutes."]}}